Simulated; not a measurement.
{"formula": "Ca6N3I2Cl", "space_group": "P-3m1", "property": "relaxed structure and formation energy", "method": {"name": "r²SCAN", "program": "dft", "known_error": "On compounds other than oxides and halides in our tests, it missed measured formation enthalpies by 0.06 eV per atom and volumes by 1.6% on average. Its competing phases and elements may have used any of our builds. Put on one zero, their energies agreed within 0.13 meV per atom in nine of ten, but about one magnetic run in fifty ended in another state."}, "notes": ["A learned potential took the relaxation's first steps, and DFT finished it. No distortion of lower symmetry was looked for, except any that an order of spins or orbitals brings, so the crystal may be unstable against one.", "The values with spin–orbit coupling rest on a further run, with no atom moved. All the others leave it out.", "The hull is built from a list of measured and predicted phases of these elements, in the same method. Most of those were relaxed by a learned potential and then loosely by DFT, which in a few left the potential's cell as it was.", "A label such as Ca1 counts that element's sites, in the structure's order.", "The formation energy is relative to fcc Ca, N₂ molecules, solid I₂ and Cl₂ molecules.", "Our list of phases has no other structure of this formula, so none was compared.", "The gap in r²SCAN is typically 20 to 30% too narrow, by our tests.", "With spin–orbit coupling a gap in r²SCAN is usually too narrow, so it needn't be nearer the real one than the gap without."], "values": {"formation_energy_eV_per_atom": -1.52, "energy_above_hull_meV_per_atom": 9, "cohesive_energy_eV_per_atom": 4.08, "band_gap_eV": 2.7, "gap_is_direct": false, "least_direct_gap_eV": 2.79, "density_g_per_cm3": 3.68, "volume_Å3_per_atom": 21.48, "magnetic_order": "none", "formation_energy_with_spin_orbit_eV_per_atom": -1.515, "band_gap_with_spin_orbit_eV": 2.53, "least_direct_gap_with_spin_orbit_eV": 2.78, "dimensions_of_bonding": 3, "is_polar": false, "nearest_neighbours_Å": {"Ca–N": 2.48, "Ca–Cl": 2.97, "Ca–I": 3.27}, "neighbours": {"Ca1 and Ca2": "3 N at 2.48 Å, 3 Ca at 3.24 Å and 3 I at 3.27 Å [CaN₃I₃ octahedron, angles 70 to 99°]", "Ca3": "3 N at 2.48 Å and 3 Cl at 2.97 Å [CaN₃Cl₃ octahedron, angles 78 to 99°]", "N1 and N2": "6 Ca at 2.48 Å", "I": "6 Ca at 3.27 Å", "Cl": "6 Ca at 2.97 Å"}, "lowest_mixture_of_other_formulas": [{"formula": "Ca2NI", "space_group": "P6_3/mmc", "share_of_atoms": 0.667, "formation_energy_eV_per_atom": -1.38, "structure_is_from": "the Materials Project"}, {"formula": "Ca2NCl", "space_group": "R-3m", "share_of_atoms": 0.333, "formation_energy_eV_per_atom": -1.828, "structure_is_from": "the Materials Project"}], "energy_above_that_mixture_meV_per_atom": 9}, "structure": {"cell": {"a": 3.757, "c": 21.087}, "sites": [["Ca", "2c", 0, 0, 0.2895], ["Ca", "2d", "1/3", "2/3", 0.0569], ["Ca", "2d", "1/3", "2/3", 0.5965], ["N", "1a", 0, 0, 0], ["N", "2d", "1/3", "2/3", 0.3466], ["I", "2d", "1/3", "2/3", 0.8268], ["Cl", "1b", 0, 0, 0.5]], "relaxed_in": "r²SCAN", "before_relaxation": {"source": "a calculated one, made by putting other elements into a structure from the Materials Project or the Crystallography Open Database and relaxing it with the learned potential PET-OMat", "space_group": "P-3m1", "cell": {"a": 3.773, "c": 21.242}, "sites": [["Ca", "2c", 0, 0, 0.2892], ["Ca", "2d", "1/3", "2/3", 0.0569], ["Ca", "2d", "1/3", "2/3", 0.5968], ["N", "1a", 0, 0, 0], ["N", "2d", "1/3", "2/3", 0.3459], ["I", "2d", "1/3", "2/3", 0.827], ["Cl", "1b", 0, 0, 0.5]]}}, "notes_on_the_results": {"notes": ["Through their 3 N and 3 I, Ca1 and Ca2 each share edges with 12 Ca, and corners with 6 Ca (Ca–N/I–Ca 180°). Through its 3 N and 3 Cl, Ca3 shares edges with 12 Ca, and corners with 6 Ca (Ca–N/Cl–Ca 180°).", "No moments survive from a start with parallel spins.", "The band gap is indirect, from Γ to M. The least direct gap lies at M."]}, "run_times": {"relaxation_and_ground_state": ["The learned potential PET-MAD, first guess at the structure, which DFT may not use (12 atoms): 11 s on 4 vCPUs (Intel Xeon).", "r²SCAN single point, 3 runs (12 atoms): from 4 s (27 k-points) to 12 s (200 k-points) on 4 vCPUs (AMD EPYC), summing to 26 s.", "r²SCAN relaxation (12 atoms, 36 k-points, 4 steps): 11 s on 4 vCPUs (AMD EPYC).", "r²SCAN single point with band energies, 2 runs (12 atoms, 36 k-points): 13 s (bands at 27 k-points) and 15 s (bands at 42 k-points) on 4 vCPUs (AMD EPYC).", "r²SCAN+SOC single point with band energies, 2 runs (12 atoms, 27 k-points): 5 s (bands at 8 k-points) and 6 s (with a search for the band edges over many further k-points) on 16 vCPUs.", "Together these used 8.0 vCPU-minutes."]}}